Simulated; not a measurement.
{"formula": "Y2Ni3IrGe4", "space_group": "P-4m2", "property": "orbital make-up of the electronic states", "method": {"name": "r²SCAN, with Löwdin's projections of the states", "program": "our DFT code", "known_error": "In our tests on 61 crystals, our DFT code and VASP agreed within 0.05 eV on a centre and 1 point on a share nine times in ten, but another choice of orbitals often changes a share by 10 to 60% of itself, and typically moves a centre by 0.1 eV, or by 0.3 for an early metal's d and 0.7 for a metal's p."}, "notes": ["Our DFT code projects the states on free atoms' orbitals, made orthogonal by Löwdin's method, and our own script averages over energy, so counts and shares are approximate.", "A shell's centre is the mean energy of the middle 80% of its filled states, over all its element's atoms, and its marks are the means around their 10% and 90% points. Its count includes its share of the bonds, so a formally empty shell has one too.", "Energies are from the Fermi level, and states are counted down to −12 eV, or −17 for Y 4d, Ge 4s and Ge 4p. A shell may have gaps between its marks, so its centre is a mean and needn't be a level. Weight in a distant band can pull a mark far out, and the centre too.", "Densities of states are of both spins, and are converged to about 5%, except beside narrow peaks and in dips. Those at the Fermi level are averaged over about 0.1 eV, so beside a steep edge they take in its tail.", "The rest of the states lies in shells that aren't named, such as most elements' outer s, or in no orbital, as between the atoms. Most metals' empty p shells aren't projected on, so their neighbours' counts and shares take in part of that weight.", "The d shell of Y is wide enough to take in part of the neighbours' states, so its weight in the filled states and at the Fermi level can be too high.", "These states are calculated without spin–orbit coupling, which would split Ir 5d."], "caution": "The crystal's structure or ground state is in some doubt; see the notes after the results.", "structure": {"cell": {"a": 4.056, "c": 9.808}, "sites": [["Y", "2g", 0, 0.5, 0.2563], ["Ni", "1a", 0, 0, 0], ["Ni", "2g", 0, 0.5, 0.6232], ["Ir", "1b", 0.5, 0.5, 0], ["Ge", "1c", 0.5, 0.5, 0.5], ["Ge", "1d", 0, 0, 0.5], ["Ge", "2g", 0, 0.5, 0.8599]], "relaxed_in": "r²SCAN", "starting_structure": "a calculated one from the Alexandria database"}, "values": {"filled_shells": {"Y 4d": {"electrons_per_atom": 2.2, "centre_eV": -2.93, "lower_mark_eV": -8.4, "upper_mark_eV": -0.4}, "Ni 3d": {"electrons_per_atom": 8.9, "centre_eV": -2.34, "lower_mark_eV": -3.9, "upper_mark_eV": -1.2}, "Ir 5d": {"electrons_per_atom": 8.1, "centre_eV": -3.27, "lower_mark_eV": -5.5, "upper_mark_eV": -1.3}, "Ge 4s": {"electrons_per_atom": 1.4, "centre_eV": -9.47, "lower_mark_eV": -11.4, "upper_mark_eV": -4.5}, "Ge 4p": {"electrons_per_atom": 3.0, "centre_eV": -3.86, "lower_mark_eV": -6.8, "upper_mark_eV": -1.0}}, "states_at_the_fermi_level_per_eV_per_atom": 0.43, "mean_states_per_eV_per_atom_in_ranges_from_the_fermi_level": {"−1.5 to 0 eV": 0.58, "−0.3 to 0 eV": 0.41, "0 to 0.3 eV": 0.44, "0 to 1.5 eV": 0.41}, "shares_at_the_fermi_level_percent": {"Ni 3d": 28, "Y 4d": 26, "Ge 4p": 24, "Ir 5d": 14, "Ge 4s": 3, "the rest": 6}, "states_at_the_fermi_level_per_eV_per_atom_of_its_element": {"Y 4d": 0.55, "Ni 3d": 0.4, "Ir 5d": 0.6, "Ge 4s": 0.032, "Ge 4p": 0.26}}, "ground_state": {"method": "r²SCAN", "program": "our DFT code", "energy_above_hull_meV_per_atom": 15, "magnetic_order": "antiferromagnetic", "kind_of_order_is_decided_in_this_method": false}, "notes_on_the_results": {"notes": ["Within 1.5 eV of the Fermi level the density of states, per eV and atom and averaged over about 0.1 eV, is highest (1.01) at the lower end of that range. Within 1.5 eV of the Fermi level it is lowest (0.36) at +1.45 eV.", "The remaining notes are on the crystal's structure and ground state.", "The magnetic order is undecided, since the lowest states are too close to rank with confidence. DFT often gives a metal weak moments that the real one lacks, so this one's may not be real."]}, "run_times": {"this_property": ["Our DFT code, r²SCAN single point with density of states (20 atoms, 144 k-points, 1,008-point k-mesh for the density of states, spin-polarised): 4.0 min on 16 vCPUs (AMD EPYC)."]}}